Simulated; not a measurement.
{"series": "surface segregation, as the cover changes (dopant: Bi; crystal: Si; face: (001)-2×1; strain: strained by +1.5% in its plane)", "what_changes": "the cover", "about": "These values are gathered from the members' own records, and the series may have further members that aren't given here. A pair of members is compared in the methods that have both. The methods disagree on it if two put it in opposite orders, each by more than any stated margin, and it's otherwise too close to tell if one is within that margin. Signs are counted likewise. A percentage is null where the mean size is within the margin. Agreement between methods doesn't show that they're right.", "quantities": [{"quantity": "the segregation energy from a deep layer to the lowest site in the outermost layer of the atoms that it replaces, with any cover left in place, in eV", "methods_and_checks": ["Plane-wave PAW DFT on slabs in the DFT code, with no zero-point terms. The structures were relaxed with r²SCAN+rVV10, and any other method is a single point on those. This sort of step missed our check against measurements. Against 6 measured segregation enthalpies on Si(001) and Ge(001), r²SCAN+rVV10 was off by 0.29 eV on average (53% of their mean size), and too low in 4. On the same structures the error was 0.30 eV (53%) in HSE06-D3(BJ), 0.26 eV (47%) in rev-vdW-DF2, 0.28 eV (51%) in RPBE. Of 9 differences over 0.3 eV between those cases, r²SCAN+rVV10 had the right sign in 8, and was off by 0.39 eV (72%) on average. The references are all one laboratory's, from growth that may not have reached equilibrium, and no compound was checked. RPBE has no dispersion term, so can put a state that dispersion binds, as it does a large adsorbed molecule, far too high. The methods' agreement is therefore also counted without it. "], "members": [{"member": "H", "note": "The program warned of one of its states in HSE06-D3(BJ).", "r²SCAN+rVV10": 0.26, "HSE06-D3(BJ)": 0.41, "rev-vdW-DF2": 0.14, "RPBE": 0.08}, {"member": "none", "note": "Its own record lists a doubt. On a finer k-mesh, r²SCAN+rVV10 gives -2.05 eV. Its deep reference's carrier lies at the surface, so the value depends on that depth. The program warned of one of its states in HSE06-D3(BJ).", "r²SCAN+rVV10": -2.14, "HSE06-D3(BJ)": -2.01, "rev-vdW-DF2": -2.01, "RPBE": -2.07}], "agreement": {"margin": 0.03, "all methods but RPBE": {"on_each_member's_sign": {"agree": 2, "disagree": 0}, "on_each_pair's_order": {"agree": 1, "disagree": 0}}, "all methods": {"on_each_member's_sign": {"agree": 2, "disagree": 0}, "on_each_pair's_order": {"agree": 1, "disagree": 0}}, "HSE06-D3(BJ) against r²SCAN+rVV10": {"on_each_member's_sign": {"agree": 2, "disagree": 0}, "on_each_pair's_order": {"agree": 1, "disagree": 0}, "mean_difference": 0.14, "mean_absolute_difference_as_percent_of_the_mean_size": 11.7, "mean_absolute_difference_in_changes_between_members_as_percent_of_their_mean_size": 0.8}, "rev-vdW-DF2 against r²SCAN+rVV10": {"on_each_member's_sign": {"agree": 2, "disagree": 0}, "on_each_pair's_order": {"agree": 1, "disagree": 0}, "mean_difference": 0.005, "mean_absolute_difference_as_percent_of_the_mean_size": 10.4, "mean_absolute_difference_in_changes_between_members_as_percent_of_their_mean_size": 10.4}, "RPBE against r²SCAN+rVV10": {"on_each_member's_sign": {"agree": 2, "disagree": 0}, "on_each_pair's_order": {"agree": 1, "disagree": 0}, "mean_difference": -0.055, "mean_absolute_difference_as_percent_of_the_mean_size": 10.4, "mean_absolute_difference_in_changes_between_members_as_percent_of_their_mean_size": 10.4}}}, {"quantity": "the segregation energy from a deep layer to the lowest site in the second outermost layer of the atoms that it replaces, with any cover left in place, in eV", "methods_and_checks": ["Plane-wave PAW DFT on slabs in the DFT code, with no zero-point terms. The structures were relaxed with r²SCAN+rVV10, and any other method is a single point on those. This sort of step missed our check against measurements. Against 6 measured segregation enthalpies on Si(001) and Ge(001), r²SCAN+rVV10 was off by 0.29 eV on average (53% of their mean size), and too low in 4. On the same structures the error was 0.30 eV (53%) in HSE06-D3(BJ), 0.26 eV (47%) in rev-vdW-DF2, 0.28 eV (51%) in RPBE. Of 9 differences over 0.3 eV between those cases, r²SCAN+rVV10 had the right sign in 8, and was off by 0.39 eV (72%) on average. The references are all one laboratory's, from growth that may not have reached equilibrium, and no compound was checked. RPBE has no dispersion term, so can put a state that dispersion binds, as it does a large adsorbed molecule, far too high. The methods' agreement is therefore also counted without it. "], "members": [{"member": "H", "note": "The program warned of one of its states in HSE06-D3(BJ).", "r²SCAN+rVV10": -0.29, "HSE06-D3(BJ)": -0.17, "rev-vdW-DF2": -0.32, "RPBE": -0.37}, {"member": "none", "note": "Its own record lists a doubt. On a finer k-mesh, r²SCAN+rVV10 gives -0.58 eV. Its deep reference's carrier lies at the surface, so the value depends on that depth. The program warned of one of its states in HSE06-D3(BJ).", "r²SCAN+rVV10": -0.61, "HSE06-D3(BJ)": -0.56, "rev-vdW-DF2": -0.65, "RPBE": -0.66}], "agreement": {"margin": 0.03, "all methods but RPBE": {"on_each_member's_sign": {"agree": 2, "disagree": 0}, "on_each_pair's_order": {"agree": 1, "disagree": 0}}, "all methods": {"on_each_member's_sign": {"agree": 2, "disagree": 0}, "on_each_pair's_order": {"agree": 1, "disagree": 0}}, "HSE06-D3(BJ) against r²SCAN+rVV10": {"on_each_member's_sign": {"agree": 2, "disagree": 0}, "on_each_pair's_order": {"agree": 1, "disagree": 0}, "mean_difference": 0.085, "mean_absolute_difference_as_percent_of_the_mean_size": 18.9, "mean_absolute_difference_in_changes_between_members_as_percent_of_their_mean_size": 21.9}, "rev-vdW-DF2 against r²SCAN+rVV10": {"on_each_member's_sign": {"agree": 2, "disagree": 0}, "on_each_pair's_order": {"agree": 1, "disagree": 0}, "mean_difference": -0.035, "mean_absolute_difference_as_percent_of_the_mean_size": 7.8, "mean_absolute_difference_in_changes_between_members_as_percent_of_their_mean_size": 3.1}, "RPBE against r²SCAN+rVV10": {"on_each_member's_sign": {"agree": 2, "disagree": 0}, "on_each_pair's_order": {"agree": 1, "disagree": 0}, "mean_difference": -0.065, "mean_absolute_difference_as_percent_of_the_mean_size": 14.4, "mean_absolute_difference_in_changes_between_members_as_percent_of_their_mean_size": 9.4}}}]}